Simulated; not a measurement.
{"formula": "K2SiP2", "space_group": "Ibam", "property": "relaxed structure and formation energy", "method": {"name": "r²SCAN+rVV10", "program": "dft", "known_error": "On compounds with a large volume per atom in our tests, it missed measured formation enthalpies by 0.06 eV per atom and volumes by 1.7% on average. Its competing phases and elements may have used any of our builds. Put on one zero, their energies agreed within 0.13 meV per atom in nine of ten, but about one magnetic run in fifty ended in another state."}, "notes": ["A learned potential took the relaxation's first steps, and DFT finished it. No distortion of lower symmetry was looked for, except any that an order of spins or orbitals brings, so the crystal may be unstable against one.", "The hull is built from a list of measured and predicted phases of these elements, in the same method. Most of those were relaxed by a learned potential and then loosely by DFT, which in a few left the potential's cell as it was.", "The formation energy is relative to bcc K, diamond Si and black P (measured enthalpies usually start from red P or else from white P, which lies higher).", "Our list of phases has no other structure of this formula, so none was compared.", "The gap in r²SCAN+rVV10 is typically 20 to 30% too narrow, by our tests."], "structure": {"cell": {"a": 6.805, "b": 12.898, "c": 6.071}, "sites": [["K", "8j", 0.1603, 0.3536, 0], ["Si", "4a", 0, 0, 0.25], ["P", "8j", 0.1666, 0.0968, 0]], "relaxed_in": "r²SCAN+rVV10", "before_relaxation": {"source": "a calculated one from the Materials Project", "space_group": "Ibam", "cell": {"a": 6.87, "b": 12.986, "c": 6.095}, "sites": [["K", "8j", 0.1615, 0.354, 0], ["Si", "4a", 0, 0, 0.25], ["P", "8j", 0.164, 0.0961, 0]]}}, "values": {"formation_energy_eV_per_atom": -0.614, "energy_above_hull_meV_per_atom": 0, "cohesive_energy_eV_per_atom": 3.36, "band_gap_eV": 1.49, "gap_is_direct": false, "least_direct_gap_eV": 2.0, "density_g_per_cm3": 2.1, "volume_Å3_per_atom": 26.64, "magnetic_order": "none", "dimensions_of_bonding": 3, "is_polar": false, "nearest_neighbours_Å": {"Si–P": 2.27, "K–P": 3.31}, "neighbours": {"K": "6 P at 3.31 to 3.50 Å and 2 Si at 3.35 Å", "Si": "4 P at 2.27 Å [SiP₄ tetrahedron, angles 96 to 120°]", "P": "2 Si at 2.27 Å (84° apart) and 6 K at 3.31 to 3.50 Å"}, "shortest_distances_of_other_pairs_Å": {"Si–Si": 3.04, "K–K": 3.74}, "lowest_mixture_of_other_formulas": [{"formula": "K5SiP3", "space_group": "Pnma", "share_of_atoms": 0.6, "formation_energy_eV_per_atom": -0.555, "structure_is_by_analogy": true}, {"formula": "KSi2P3", "space_group": "C2/c", "share_of_atoms": 0.4, "formation_energy_eV_per_atom": -0.442}], "energy_above_that_mixture_meV_per_atom": -104}, "notes_on_the_results": {"notes": ["Through its 4 P, Si shares edges with 2 Si. That count leaves out K.", "The relaxed crystal is itself among the listed phases, one from the Materials Project, and the Materials Project or the COD lists a sample in its space group.", "No moments survive from a start with parallel spins.", "The band gap is indirect, from the zone-boundary point k = (0, 1, 0) to a point near k = (0, 0, 0.59). The least direct gap lies at the zone-boundary point k = (0, 1, 0). Here k is in the reciprocal axes of the conventional cell."]}, "run_times": {"relaxation_and_ground_state": ["r²SCAN+rVV10 single point, 2 runs (10 atoms): 8 s (32 k-points, spin-polarised) and 9 s (147 k-points) on 4 vCPUs (AMD EPYC).", "r²SCAN+rVV10 relaxation (10 atoms, 32 k-points, 5 steps): 10 s on 4 vCPUs (AMD EPYC).", "r²SCAN+rVV10 single point with band energies (10 atoms, 32 k-points, bands at 64 k-points): 6 s on 16 vCPUs (AMD EPYC).", "r²SCAN+rVV10 single point with band energies, 2 runs (10 atoms, 32 k-points): 7 s (bands at 10 k-points) and 8 s (bands at 20 k-points) on 4 vCPUs (AMD EPYC).", "Together these used 4.4 vCPU-minutes."]}}